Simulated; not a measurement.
{"formula": "TiNb14Mo", "space_group": "Cmmm", "property": "electric field gradients and quadrupole couplings", "method": {"name": "r²SCAN", "program": "dft", "known_error": "In our tests on 74 crystals, none a known magnet or with a U, 83 quadrupole couplings lay typically 10% from the measured ones, but small ones can be far off, and in four salts with nearly degenerate d orbitals Fe's Mössbauer splittings were mostly 1.6 to 3 times too large."}, "notes": ["The gradients are for atoms at rest. Vzz is the tensor's principal value of largest size. A coupling is the size of eQVzz/h, for the isotope's tabulated quadrupole moment Q (Stone, IAEA, INDC(NDS)-0833, 2021). A site's number counts its element's sites in the structure's order.", "The gradients are those of the magnetic state, whose order, uneven filling of the orbitals or slight distortion can give a site a gradient or an asymmetry that the structure's symmetry forbids. Where it makes a site's atoms differ, the largest is given. An NQR line leaves out the hyperfine field of that order, which would split it."], "caution": "Some of these results are doubtful; see the notes after them.", "values": {"sites": {"Ti": {"Vzz_1e21_V_per_m2": -0.52, "asymmetry": 0.11, "isotope": "49Ti", "quadrupole_coupling_size_MHz": 3.09, "highest_NQR_line_MHz": 0.661}, "Nb1": {"Vzz_1e21_V_per_m2": -1.37, "asymmetry": 0.69, "Vzz_axis": "along c", "isotope": "93Nb", "quadrupole_coupling_size_MHz": 10.6, "highest_NQR_line_MHz": 1.69}, "Nb2": {"Vzz_1e21_V_per_m2": 1.49, "asymmetry": 0.84, "Vzz_axis": "along a", "isotope": "93Nb", "quadrupole_coupling_size_MHz": 11.5, "highest_NQR_line_MHz": 1.8}, "Nb3": {"Vzz_1e21_V_per_m2": -3.27, "asymmetry": 0.54, "Vzz_axis": "towards a neighbouring Mo", "isotope": "93Nb", "quadrupole_coupling_size_MHz": 25.3, "highest_NQR_line_MHz": 4.11}, "Nb4": {"Vzz_1e21_V_per_m2": 1.52, "asymmetry": 0.14, "Vzz_axis": "towards a neighbouring Nb", "isotope": "93Nb", "quadrupole_coupling_size_MHz": 11.8, "highest_NQR_line_MHz": 1.96}, "Nb5": {"Vzz_1e21_V_per_m2": 1.01, "asymmetry": 0.11, "Vzz_axis": "at 58° to its shortest bond (to Nb)", "isotope": "93Nb", "quadrupole_coupling_size_MHz": 7.81, "highest_NQR_line_MHz": 1.3}, "Nb6": {"Vzz_1e21_V_per_m2": 1.99, "asymmetry": 0.96, "Vzz_axis": "along its bonds to Nb and Ti", "isotope": "93Nb", "quadrupole_coupling_size_MHz": 15.4, "highest_NQR_line_MHz": 2.36}, "Mo": {"Vzz_1e21_V_per_m2": -1.16, "asymmetry": 0.14, "isotope": "95Mo", "quadrupole_coupling_size_MHz": 0.616, "highest_NQR_line_MHz": 0.184}}}, "structure": {"cell": {"a": 6.589, "b": 9.285, "c": 9.299}, "sites": [["Ti", "2a", 0, 0, 0], ["Nb", "2c", 0.5, 0, 0.5], ["Nb", "2d", 0, 0, 0.5], ["Nb", "4e", 0.25, 0.25, 0], ["Nb", "4f", 0.25, 0.25, 0.5], ["Nb", "8n", 0, 0.2455, 0.2469], ["Nb", "8o", 0.2569, 0, 0.2445], ["Mo", "2b", 0.5, 0, 0]], "relaxed_in": "r²SCAN", "starting_structure": "a calculated one from the Alexandria database"}, "ground_state": {"method": "r²SCAN", "program": "dft", "energy_above_hull_meV_per_atom": 11, "magnetic_order": "antiferromagnetic", "kind_of_order_is_decided_in_this_method": false}, "notes_on_the_results": {"notes": ["At Nb1, a coarser mesh of k-points changes the gradient by 15%.", "At Nb2, a coarser mesh of k-points changes the gradient by 13%.", "At Nb4, a coarser mesh of k-points changes the gradient by 9%.", "At Nb5, a coarser mesh of k-points changes the gradient by 18%.", "At Nb6, a coarser mesh of k-points changes the gradient by 9%.", "By Löwdin's projections, Nb3's d orbitals hold 4.36 electrons, and dxy + dx²−y² − (dxz + dyz)/2 − dz² is +0.08, with z along the axis of Vzz; Nb4's d orbitals hold 4.36 electrons, and dxy + dx²−y² − (dxz + dyz)/2 − dz² is −0.01, with z along the axis of Vzz; Nb6's d orbitals hold 4.35 electrons, and dxy + dx²−y² − (dxz + dyz)/2 − dz² is −0.02, with z along the axis of Vzz. These counts move charge from anions to cations, so they compare only between sites with like neighbours, and to about 0.03 electron. A positive imbalance makes Vzz more positive, but uneven p orbitals, which aren't counted, often outweigh it.", "At Ti and Mo, a coarser mesh of k-points may change the gradient by up to a quarter, or by 0.04 × 10²¹ V/m² where it is small.", "Where the asymmetry is near 1, Vzz's sign and axis say little.", "The remaining notes are on the crystal's structure and ground state.", "The magnetic order is undecided, since the lowest states are too close to rank with confidence. DFT often gives a metal weak moments that the real one lacks, so this one's may not be real."]}, "run_times": {"this_property": ["r²SCAN single point with electric field gradients, 2 runs (32 atoms, spin-polarised): 88 s (120 k-points) and 2.0 min (243 k-points) on 16 vCPUs (AMD EPYC).", "r²SCAN single point (32 atoms, 400 k-points, spin-polarised): 6.0 min on 16 vCPUs (AMD EPYC).", "Together these used 2.5 vCPU-hours."]}}